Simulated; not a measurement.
{"formula": "BaZn3P3", "space_group": "Pm-3n", "property": "electric field gradients and quadrupole couplings", "method": {"name": "r²SCAN", "program": "dft", "known_error": "In our tests on 74 crystals, 83 quadrupole couplings of various elements lay typically 10% from the measured ones, and within 25% four times in five, though small ones can be far off."}, "notes": ["The gradients are for atoms at rest. Vzz is the tensor's principal value of largest size. A coupling is the size of eQVzz/h, for the isotope's tabulated quadrupole moment Q (Stone, IAEA, INDC(NDS)-0833, 2021)."], "caution": "Some of these results are doubtful; see the notes after them.", "values": {"sites": {"Ba": {"Vzz_1e21_V_per_m2": 0.0}, "Zn": {"Vzz_1e21_V_per_m2": -2.97, "asymmetry": 0.0, "Vzz_axis": "along ⟨100⟩", "isotope": "67Zn", "quadrupole_coupling_size_MHz": 8.77, "highest_NQR_line_MHz": 2.63}, "P": {"Vzz_1e21_V_per_m2": 4.23, "asymmetry": 0.0}}}, "structure": {"cell": {"a": 6.692}, "sites": [["Ba", "2a", 0, 0, 0], ["Zn", "6c", 0.25, 0, 0.5], ["P", "6d", 0.25, 0.5, 0]], "relaxed_in": "r²SCAN", "starting_structure": "a calculated one from the Alexandria database"}, "ground_state": {"method": "r²SCAN", "program": "dft", "energy_above_hull_meV_per_atom": 58, "magnetic_order": "none"}, "notes_on_the_results": {"notes": ["Among the atoms of Zn, Vzz lies along 3 different directions.", "At P, a coarser mesh of k-points may change the gradient by up to a quarter, or by 0.04 × 10²¹ V/m² where it is small."]}, "run_times": {"this_property": ["r²SCAN single point with electric field gradients, 2 runs (14 atoms): 18 s (500 k-points) and 24 s (686 k-points) on 4 vCPUs (Intel Xeon)."]}}